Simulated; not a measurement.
{"formula": "C10H10Br4I2N2O2U", "space_group": "P-1", "property": "Bader charges", "method": {"name": "r²SCAN+rVV10, with Bader's analysis of the density", "program": "our DFT code", "known_error": "In our tests on over 100 crystals, our DFT code's and VASP's mean charges of an element differed by 0.01 e in the median, and by about 0.3 e at most, in perchlorates, where our DFT code's match a calculation with all the electrons."}, "notes": ["Sites are numbered by element in the order of the structure's list, and are given only where an element's atoms differ by 0.05 e or more.", "A Bader charge is not an oxidation state: in a salt it's usually smaller, and in an alloy it also counts how the atoms share the space.", "Our own script averages the atoms' charges, and gives any maximum of the density on a bond between two like atoms of a non-metal or metalloid to those atoms.", "The values leave out spin–orbit coupling.", "The remaining notes are on the crystal's structure and ground state.", "In a crystal of molecules, the gap in r²SCAN+rVV10 was typically 35 to 45% narrower than by G₀W₀ in our tests.", "With spin–orbit coupling a gap in r²SCAN+rVV10 is usually too narrow, so it needn't be nearer the real one than the gap without."], "values": {"mean_charges_e": {"N": -1.35, "H": 0.21, "U": 2.78, "C": 0.17, "O": -0.93, "I": 0.23, "Br": -0.64}, "charges_of_unlike_sites_e": {"H1": 0.16, "H2": 0.14, "H3": 0.12, "H4": 0.5, "H5": 0.14, "C1": -0.24, "C2": 0.07, "C3": 0.48, "C4": 0.07, "C5": 0.49}, "mean_basin_volumes_Å3": {"N": 13.8, "H": 5.3, "U": 17.0, "C": 10.3, "O": 17.2, "I": 44.5, "Br": 40.8}}, "structure": {"cell": {"a": 7.645, "b": 8.284, "c": 8.592, "alpha": 88.56, "beta": 72.62, "gamma": 72.34}, "sites": [["N", "2i", 0.2496, 0.3244, 0.2545], ["H", "2i", 0.0948, 0.5107, 0.1394], ["H", "2i", 0.0941, 0.1137, 0.5749], ["H", "2i", 0.2221, 0.5004, 0.6738], ["H", "2i", 0.3784, 0.3291, 0.1745], ["H", "2i", 0.3993, 0.1397, 0.3735], ["U", "1a", 0, 0, 0], ["C", "2i", 0.0863, 0.6969, 0.5374], ["C", "2i", 0.0892, 0.5813, 0.6577], ["C", "2i", 0.0835, 0.4261, 0.2375], ["C", "2i", 0.0884, 0.2022, 0.4803], ["C", "2i", 0.2568, 0.2151, 0.3722], ["O", "2i", 0.0335, 0.0256, 0.1921], ["I", "2i", 0.3436, 0.7257, 0.3879], ["Br", "2i", 0.2648, 0.1768, 0.8521], ["Br", "2i", 0.302, 0.6856, 0.9301]], "relaxed_in": "r²SCAN+rVV10", "starting_structure": "a measured one from the Crystallography Open Database"}, "ground_state": {"method": "r²SCAN+rVV10", "program": "our DFT code", "energy_above_hull_meV_per_atom": 202, "magnetic_order": "none"}, "notes_on_the_results": {"notes": ["The remaining notes are on the crystal's structure and ground state.", "Its volume ends 5% smaller than in the measured structure from which it began. The calculation leaves out thermal and zero-point expansion."]}, "run_times": {"this_property": ["Our DFT code, r²SCAN+rVV10 single point with Bader charges (31 atoms, 80 k-points): 37 s on 16 vCPUs (AMD EPYC)."]}}